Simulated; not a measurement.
{"formula": "Mg2Ni3Sn", "space_group": "R-3m", "property": "plasma frequency and Fermi velocity", "method": {"name": "r²SCAN", "program": "The DFT code and BoltzTraP2 26.3.1", "known_error": "In our tests on 28 metals, its plasma frequencies missed the measured ones by 13% in the median and were mostly too high, most of all in the magnets Fe and FeSn, at 1.7 and 2.6 times the measured."}, "notes": ["BoltzTraP2 interpolated the bands from 231 irreducible k-points. The sums over the Fermi surface are at 300 K, without spin–orbit coupling. The plasma frequency is Drude's, unscreened. All electrons are taken to have one mean free path λ, which isn't calculated. Correlations that make electrons heavier are left out."], "values": {"plasma_frequency_eV": 4.05, "rms_fermi_velocity_1e5_m_per_s": 4.72, "resistivity_times_mean_free_path_1e-16_ohm_m2": 15.5, "lowest_plasma_frequency_eV": 3.06, "highest_plasma_frequency_eV": 5.52, "resistivity_times_mean_free_path_along_best_axis_1e-16_ohm_m2": 9.36, "resistivity_times_mean_free_path_along_worst_axis_1e-16_ohm_m2": 23.1}, "structure": {"cell": {"a": 5.086, "c": 12.048}, "sites": [["Mg", "6c", 0, 0, 0.3799], ["Ni", "9d", 0.5, 0, 0.5], ["Sn", "3a", 0, 0, 0]], "relaxed_in": "r²SCAN", "starting_structure": "a calculated one from the Alexandria database"}, "ground_state": {"method": "r²SCAN", "program": "dft", "energy_above_hull_meV_per_atom": 33, "magnetic_order": "none"}, "notes_on_the_results": {"notes": ["The plasma frequency is 3.06 eV in the ab plane and 5.52 along c, with a root mean square of 4.05. On their own k-mesh, these sums have 0.42 states per eV and atom at the Fermi level.", "The resistivity times λ is 23.1 × 10⁻¹⁶ Ω m² in the ab plane and 9.36 along c, with a harmonic mean of 15.5.", "The remaining notes are on the crystal's structure and ground state.", "Another structure of this formula, one from OQMD in space group P6_3/mmc, lies 26 meV per atom below the crystal."]}, "run_times": {"this_property": ["r²SCAN single point with band energies, 3 runs (6 atoms, 8×8×8 k-mesh): from 19 s (bands at 111 k-points) to 55 s (bands at 320 k-points) on 4 vCPUs (Intel Xeon), summing to 2.0 min.", "BoltzTraP2, band interpolation and Boltzmann transport, 2 runs (6 atoms, 5 bands): 6 s (231 irreducible k-points) and 7 s (111 irreducible k-points) on 4 vCPUs (AMD EPYC).", "Together these used 8.7 vCPU-minutes."]}}